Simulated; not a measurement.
{"formula": "KNaTeBr6", "space_group": "P312", "property": "refractive index and optical absorption", "method": {"name": "r²SCAN+rVV10 by independent particles, moved to HSE06's gap, without excitons, local fields, phonons or spin–orbit coupling", "program": "dft", "known_error": "In our tests on 54 crystals with direct gaps over 1.2 eV, it missed the refractive index measured below the gap by 3% on average, while Abbe numbers were about a quarter too high, and absorption near the edge was often only half the measured."}, "notes": ["The onsets share the error of HSE06's gap. In our tests on 150 semiconductors to which it gave 1 to 4 eV, HSE06 missed the measured gap by 0.3 eV on average, and was up to about 1 eV too narrow in ionic ones.", "Coordinates of k are in the reciprocal axes of the conventional cell.", "The remaining notes are on the crystal's structure and ground state.", "The gap of a halide in r²SCAN+rVV10 is typically 25 to 35% too narrow, by our tests.", "With spin–orbit coupling a gap in r²SCAN+rVV10 is usually too narrow, so it needn't be nearer the real one than the gap without."], "caution": "Some of these results are doubtful; see the notes after them.", "values": {"refractive_index_at_long_wavelengths": 2.09, "electronic_permittivity": 4.37, "refractive_index_at_589_nm": 2.27, "refractive_index_at_589_nm_by_polarisation": {"across c": 2.27, "along c": 2.26}, "birefringence_at_long_wavelengths": 0.004, "birefringence_at_589_nm": 0.013, "abbe_number": 7.1, "onset_of_direct_absorption_at_1_per_μm_eV": 3.23, "onset_above_band_gap_eV": 0.04, "onset_of_direct_absorption_at_10_per_μm_eV": 3.29, "direct_absorption_at_589_nm_per_μm": 0, "efficiency_of_an_ideal_solar_cell_0.5_μm_thick_by_direct_absorption_percent": 2.6}, "structure": {"cell": {"a": 7.296, "c": 6.808}, "sites": [["K", "1a", 0, 0, 0], ["Na", "1d", "1/3", "2/3", 0.5], ["Te", "1f", "2/3", "1/3", 0.5], ["Br", "6l", 0.3763, 0.0194, 0.7336]], "relaxed_in": "r²SCAN+rVV10", "starting_structure": "a calculated one from the Alexandria database"}, "ground_state": {"method": "r²SCAN+rVV10", "program": "dft", "energy_above_hull_meV_per_atom": 42, "magnetic_order": "none"}, "notes_on_the_results": {"notes": ["Every transition is moved up by 0.46 eV, which makes the least direct gap 3.23 eV, as in HSE06. The band gap in HSE06 is 3.19 eV, and without phonons nothing is absorbed between the two.", "The transition across r²SCAN+rVV10's least direct gap, at a point near k = (0.33, 0.33, 0.22), is allowed: its Kane energy 2|p|²/m is 1.07 eV, as a mean over polarisations (1.6 across c and 0.00 along c).", "The polarisations' onsets lie close together: their spread, from where one reaches 1 per μm to where all do, is 0.04 eV.", "Up to 10 eV, the mean ε₂, smoothed by 0.1 eV, has peaks of 9.2 at 3.7 eV, 10 at 5.1 eV and 4.5 at 9.5 eV.", "Sunlight (AM1.5G) offers 1.1 mA/cm² above the band gap of 3.19 eV, of which a film 500 nm thick on a mirror, with no reflection at its front, absorbs 1.0. With only the radiative loss of a perfect absorber with that gap, a film's efficiency would be 2.6%.", "Spin–orbit coupling, which is left out, narrows the least direct gap by 0.36 eV, and may move the onsets by as much. A solar cell's efficiency could be far from this one."]}, "run_times": {"this_property": ["HSE06 single point with band energies (9 atoms, 4×4×4 k-mesh, bands at 2 k-points): 35 s on 16 vCPUs (Intel Xeon).", "r²SCAN+rVV10 single point with independent-particle optics (9 atoms, 4×4×4 k-mesh, 92 bands, k·p interpolation between the k-points): 31 s on 4 vCPUs (Intel Xeon).", "r²SCAN+rVV10 single point with independent-particle optics (9 atoms, 4×4×4 k-mesh, 1 k-point for the optics, 22 empty bands): 49 s on 4 vCPUs (Intel Xeon).", "Together these used 15 vCPU-minutes."]}}